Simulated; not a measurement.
{"formula": "Sn3(PO4)2", "space_group": "C2/c", "property": "refractive index and optical absorption", "method": {"name": "r²SCAN by independent particles, moved to HSE06's gap, without excitons, local fields, phonons or spin–orbit coupling", "program": "dft", "known_error": "In our tests on 54 crystals with direct gaps over 1.2 eV, it missed the refractive index measured below the gap by 3% on average, while Abbe numbers were about a quarter too high, and absorption near the edge was often only half the measured."}, "notes": ["The onsets share the error of HSE06's gap. In our tests on 31 oxides and halides of Zn, Cd, Ga, In, Ge, Sn or Sb, HSE06's gap was nearly always narrower than the measured one, by 0.55 eV on average.", "Coordinates of k are in the reciprocal axes of the conventional cell.", "The remaining notes are on the crystal's structure and ground state.", "The gap in r²SCAN is typically 20 to 30% too narrow, by our tests."], "values": {"refractive_index_at_long_wavelengths": 1.9, "electronic_permittivity": 3.6, "refractive_index_at_589_nm": 1.95, "refractive_index_at_589_nm_by_polarisation": {"along b": 1.92, "at 16° from a": 1.95, "at 45° from c": 1.97}, "birefringence_at_long_wavelengths": 0.039, "birefringence_at_589_nm": 0.05, "abbe_number": 24, "onset_of_direct_absorption_at_1_per_μm_eV": 4.29, "onset_above_band_gap_eV": 0.9, "onset_of_direct_absorption_at_10_per_μm_eV": 4.86, "direct_absorption_at_589_nm_per_μm": 0, "efficiency_of_an_ideal_solar_cell_0.5_μm_thick_by_direct_absorption_percent": 0.0}, "structure": {"cell": {"a": 11.91, "b": 8.5, "c": 9.296, "beta": 118.34}, "sites": [["Sn", "4e", 0, 0.0871, 0.25], ["Sn", "8f", 0.1454, 0.4579, 0.9504], ["P", "8f", 0.2351, 0.2062, 0.6901], ["O", "8f", 0.1188, 0.2738, 0.244], ["O", "8f", 0.1593, 0.3559, 0.6152], ["O", "8f", 0.192, 0.0735, 0.5586], ["O", "8f", 0.2113, 0.1573, 0.833]], "relaxed_in": "r²SCAN", "starting_structure": "a guess, made by putting other elements into another crystal's structure, and relaxing or resizing it with learned potentials"}, "ground_state": {"method": "r²SCAN", "program": "dft", "energy_above_hull_meV_per_atom": 23, "magnetic_order": "none"}, "notes_on_the_results": {"notes": ["Every transition is moved up by 0.67 eV, which makes the least direct gap 3.84 eV, as in HSE06. The band gap in HSE06 is 3.39 eV, and without phonons nothing is absorbed between the two.", "The transition across r²SCAN's least direct gap, at a point near k = (0.89, 0, −0.69), is weak: its Kane energy 2|p|²/m is 0.03 eV, as a mean over polarisations. The first transition at that point whose mean Kane energy is 1 eV or more lies 1.30 eV higher.", "Direct absorption that is under 1 per μm, but can still matter in a thick piece, begins at the least direct gap of 3.84 eV.", "Some polarisation reaches 1 per μm at 4.20 eV, and each has done so by 4.52 eV. But they don't all reach it at once until 4.77 eV.", "Up to 11 eV, the mean ε₂, smoothed by 0.1 eV, has peaks of 4.0 at 5.9 eV and 4.9 at 7.3 eV.", "The remaining notes are on the crystal's structure and ground state.", "The crystal lies 23 meV per atom above another structure of this formula, a measured one (COD 2106762) in space group P2_1/c."]}, "run_times": {"this_property": ["HSE06 single point with band energies (26 atoms, 30 k-points, bands at 7 k-points): 41 s on 16 vCPUs (AMD EPYC).", "r²SCAN single point with independent-particle optics (26 atoms, 45 k-points, 185 bands, k·p interpolation between the k-points): 1.9 min on 4 vCPUs (AMD EPYC).", "r²SCAN single point with independent-particle optics (26 atoms, 45 k-points, 1 k-point for the optics, 43 empty bands): 31 s on 4 vCPUs (AMD EPYC).", "Together these used 21 vCPU-minutes."]}}